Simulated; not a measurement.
{"series": "Hf on Li's site in different crystals", "what_changes": "the host, in order of its band gap", "about": "These values are gathered from the members' own records, and the series may have further members that aren't given here. A pair of members is compared in the methods that have both. The methods disagree on it if two put it in opposite orders, each by more than any stated margin, and it's otherwise too close to tell if one is within that margin. Signs are counted likewise. A percentage is null where the mean size is within the margin. Agreement between methods doesn't show that they're right.", "quantities": [{"quantity": "formation energy from the elements at 0 K, with the Fermi level in mid-gap, in eV", "methods_and_checks": ["The guest comes from its element at 0 K, and any atom that it replaces returns to its own, so no compound limits their chemical potentials. The Fermi level is in the middle of HSE06's gap, and each method has its own lowest charge there. The elements have r²SCAN's structures and magnetic orders in each method, but for weak moments and moves worth under 0.05 eV, and any change that r²SCAN found in a larger supercell is added in each. Unless it's noted otherwise, the r²SCAN and rev-vdW-DF2 values are VASP's, shifted by our DFT code's difference from it on single points in r²SCAN. The HSE06 value comes from the same code and supercells as its levels, with no dispersion forces. The rev-vdW-DF2 value comes from single points in VASP on r²SCAN's structures and spins, at each charge within 0.5 eV of the lowest in r²SCAN. HSE06's and rev-vdW-DF2's formation energies haven't been checked against measurements."], "members": [{"member": "LiNbO3 (R3c)", "note": "HSE06's value rests on elemental Hf, and a hybrid is poorly suited to a metal with partly filled d bands.", "r²SCAN": -5.67, "HSE06": -5.62, "rev-vdW-DF2": -5.07}, {"member": "LiTaO3 (R3c)", "note": "HSE06's value rests on elemental Hf, and a hybrid is poorly suited to a metal with partly filled d bands.", "r²SCAN": -4.68, "HSE06": -4.75, "rev-vdW-DF2": -4.17}], "agreement": {"margin": 0.1, "all methods": {"on_each_member's_sign": {"agree": 2, "disagree": 0}, "on_each_pair's_order": {"agree": 1, "disagree": 0}}, "HSE06 against r²SCAN": {"on_each_member's_sign": {"agree": 2, "disagree": 0}, "on_each_pair's_order": {"agree": 1, "disagree": 0}, "mean_difference": -0.01, "mean_absolute_difference_as_percent_of_the_mean_size": 1.2, "mean_absolute_difference_in_changes_between_members_as_percent_of_their_mean_size": 12.1}, "rev-vdW-DF2 against r²SCAN": {"on_each_member's_sign": {"agree": 2, "disagree": 0}, "on_each_pair's_order": {"agree": 1, "disagree": 0}, "mean_difference": 0.555, "mean_absolute_difference_as_percent_of_the_mean_size": 10.7, "mean_absolute_difference_in_changes_between_members_as_percent_of_their_mean_size": 9.1}}}]}